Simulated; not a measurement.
{"formula": "Mn5SnO8", "space_group": "C2", "property": "band gap", "method": {"name": "HSE06, without phonons or spin–orbit coupling, but for the values that name the coupling", "program": "dft", "known_error": "In our tests on 44 magnetic insulators of 3d metals, HSE06 missed the measured gap, mostly an edge of absorption, by 0.7 eV on average, and was usually too wide."}, "notes": ["Whether the gap is direct is judged in the zone of the magnetic cell, which is twice as large as the crystal's primitive cell and folds its bands.", "HSE06 can hold up moments and open a false gap in a compound that is really a metal, as many with one d electron or a mixed valence are.", "That is with the moments along c, and is only an estimate, since a magnet's band edges may be other states in the two methods.", "The remaining notes are on the crystal's structure and ground state.", "r²SCAN+U can choose the wrong magnetic order, or give one to a crystal that really has none."], "caution": "The crystal's structure or ground state is in some doubt; see the notes after the results.", "structure": {"cell": {"a": 8.49, "b": 8.601, "c": 6.148, "beta": 132.31}, "sites": [["Mn", "2a", 0, 0, 0], ["Mn", "4c", 0.006, 0.3819, 0.7483], ["Mn", "4c", 0.2412, 0.1397, 0.7362], ["Sn", "2b", 0, 0.7748, 0.5], ["O", "4c", 0.0233, 0.1358, 0.7513], ["O", "4c", 0.0235, 0.6337, 0.2652], ["O", "4c", 0.2402, 0.4064, 0.2339], ["O", "4c", 0.2398, 0.3595, 0.7238]], "relaxed_in": "r²SCAN+U (U = 1.7 eV on Mn)", "starting_structure": "a calculated one from the Materials Project"}, "values": {"band_gap_eV": 1.24, "gap_type": "indirect", "least_direct_gap_eV": 1.37, "band_gap_with_spin_orbit_eV": 1.24, "sizes_of_the_largest_moments_within_atomic_spheres_μB": {"Mn": 4.15}}, "ground_state": {"method": "r²SCAN+U", "program": "dft", "energy_above_hull_meV_per_atom": 81, "band_gap_eV": 0.44, "band_gap_with_spin_orbit_eV": 0.44, "magnetic_order": "antiferromagnetic"}, "notes_on_the_results": {"notes": ["Spin–orbit coupling doesn't change the gap in r²SCAN+U on this structure, and so is taken not to change HSE06's.", "The remaining notes are on the crystal's structure and ground state.", "Another structure of this formula, one built by analogy in space group R-3m, lies 45 meV per atom below the crystal."]}, "run_times": {"this_property": ["HSE06 single point with band energies (28 atoms, 30 k-points, bands at 4 k-points, spin-polarised): 98 s on 16 vCPUs (AMD EPYC)."]}}